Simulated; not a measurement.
{"title": "the first reaction of Cl₂ near the Si–Si back bond of (*Si)₂(*SiCl)SiCl, on Si(100)-(2×1), with one Cl on each dimer atom", "sort": "an etchant's first reaction at a bond", "process": "chemical etching, by neutral molecules or atoms in a vacuum, with no ions, light or solvent", "equation": "the surface + Cl₂(g) → Cl (held as an anion, with a Bader charge of -0.6, near the surface but with no covalent bond to it) + Cl (on the site's own Si49 and its neighbour Si52), with the surface's Si49–Si52 parted", "notation": "A star marks an atom that is bound to the rest of the solid, a dot a dangling bond, and (g) one molecule or atom in the gas.", "surface": "Si(100)-(2×1), with one Cl on each dimer atom.", "molecules": ["Cl₂, chlorine"], "method": {"slab": "The slab was cut from the bulk crystal, with 7 atomic layers and an H-capped back. The lowest 2 layers and their H are held. For this record DFT relaxed all but the 32 held atoms of the slab's 80 (Si₅₆H₁₆Cl₈), in a periodic cell of 10.87 by 10.87 Å at 90° (1.18 nm²) that is 27.5 Å high.", "dft": "Plane-wave PAW DFT, with a cutoff of 510 eV (around which the plane waves fade out), a 2×2 mesh of k-points shifted from Γ by 0.5 and 0.5 of a step, Gaussian smearing of 0.01 eV and a dipole correction. Each gas is one molecule in a box, at the same cutoff. Structures were converged on r²SCAN+rVV10's own forces, to 0.03 eV/Å unless a doubt says otherwise, by our optimiser, in which a learned potential only chooses the next point. Each energy is then a single point with a search for lower electronic states, magnetic ones included. The values in HSE06-D3(BJ), rev-vdW-DF2 and RPBE are such single points on r²SCAN+rVV10's structures, and not those methods' own minima or saddles. RPBE has no dispersion term, so can put a state that dispersion binds, as it does a large adsorbed molecule, far too high.", "search": "Paths were searched with the potential PET-MAD (PET-MAD-S 1.6, learned from r²SCAN without spin), with D3(BJ) added. From 5 choices of reacting atoms it relaxed 122 poses with the bonds half made, tried to climb from 23 of them to saddles, and drove the bonds from 10 other starts, and found 10 paths, repeats included. The choices were of these sorts: end on; side on. 5 of the lowest paths were then tried in DFT. The record gives one that runs downhill from the gas if there is one, and otherwise the lowest, preferring those without side reactions. Each saddle has a negative curvature in DFT, and was followed down on both sides. A lower path, or another reaction altogether, may exist. Any barrier between the gas and the path's start wasn't searched for in DFT. Beside those counts, a second search from 31 new starts, with another learned potential, offered DFT two further paths. The path that is given came from it. Paths that begin after some other reaction were refused. DFT also relaxed an adsorbed form that an earlier search had met on this surface, for this step or another. That didn't give this record's adsorbed state.", "clusters": "A value “on a cluster” is the slab's in HSE06-D3(BJ), plus the named method's less HSE06-D3(BJ)'s on H12Cl4Si9, which is cut from each structure around the reacting atoms, with H on its 12 cut bonds. A gas is its own cluster. Those runs are the DFT code's, all-electron and scalar-relativistic, with the functionals in x2c-TZVPPall with added diffuse functions, and with no counterpoise correction. Whatever the cluster leaves out, such as most of a molecule's binding by dispersion, stays the hybrid's. As a test of the cut, the change from r²SCAN+rVV10 to HSE06-D3(BJ) in the barrier differs by 0.00 eV between cluster and slab, or 0% of that value.", "zero_point_terms": "They are harmonic, from the vibrations of 7 atoms at and around the reacting bonds, with all the others held.", "warnings": "The optimiser's points go through the program's interface for dynamics, which can warn of a trajectory's energy whenever the search jumps to an unrelated structure. A real change of electronic state at a given structure shows against its single point, and is then listed as a doubt."}, "known_errors": ["Where 17 saddles from the same search were set against experiments, mostly for small molecules on silicon and metals, r²SCAN+rVV10's energy from the gas was off by 0.38 eV on average (70% of their mean size), and too low in 16. Against seven measured activation energies of eliminations from silanes, halodisilanes and germanes in the gas, r²SCAN+rVV10 with zero-point terms was off by 0.18 eV on average (8%), and missed our mark on the changes between like reactions (0.28 eV off, or about 100% of their mean size). On those molecules ωB97M-V (7%) and CCSD(T) (5%) met our marks. The highest step of one atom's removal didn't predict the measured activation energies of eight whole etches of Si and SiO₂, and missed our mark. Three of those, all by halogens or their atoms, had a stage for which no path to a stable product was found, and the other five were off by 0.8 eV on average (about 80%).", "In a random 44 steps with a whole barrier, a harder search from another seed moved that by a mean 0.04 eV (3%), and lowered no highest saddle by over 0.05 eV, but in two it found only a barrier 0.3 or 0.5 eV (5 or 48%) higher. Of eight with a partial or stray path, it lowered one by 1.05 eV (75% of those barriers' mean). Of 11 with no barrier, it gave a saddle in one. ", "Energies are electronic ones, extrapolated to no smearing, with no zero-point, thermal or entropy terms and no spin–orbit coupling. They hold for this slab and coverage, and the slab's size wasn't varied for this case.", "Only this bond was searched, so the etchant may react more easily at another. "], "doubts": ["Some of these results are doubtful; see the notes after them."], "reacting_bonds": {"mechanism_searched": "A search for the cleavage of just this bond found no path from the whole etchant and surface. So this one asked only for one Cl–Cl bond's parting beside it, and the equation tells what followed.", "how_the_search_began": "end on", "bonds_to_break": ["Cl81–Cl82"], "pairs_that_the_search_drew_together": ["Si49–Cl81"]}, "outcome": "One saddle was found on the path.", "values": [{"quantity": "barrier", "definition": "The energy of the saddle less that of the path's start.", "eV": {"r²SCAN+rVV10": 0.64, "HSE06-D3(BJ)": 0.79, "rev-vdW-DF2": 0.56, "RPBE": 1.18, "ωB97M-V on a cluster": 0.98}, "agreement": "The slab's 3 methods with dispersion span 0.23 eV, or 36% of r²SCAN+rVV10's value.", "zero_point_term_to_add_eV": {"r²SCAN+rVV10": -0.01}}, {"quantity": "saddle's energy from the gas", "definition": "The energy of the saddle less that of the reactants apart. It's negative where the saddle lies below the gas's level.", "eV": {"r²SCAN+rVV10": 0.46, "HSE06-D3(BJ)": 0.59, "rev-vdW-DF2": 0.4, "RPBE": 1.29, "ωB97M-V on a cluster": 0.8}, "agreement": "The slab's 3 methods with dispersion agree on the sign, and span 0.19 eV, or 41% of r²SCAN+rVV10's value. RPBE, without dispersion, has the same sign as r²SCAN+rVV10.", "zero_point_term_to_add_eV": {"r²SCAN+rVV10": 0.0}}, {"quantity": "reverse barrier", "definition": "The energy of the saddle less that of the path's end.", "eV": {"r²SCAN+rVV10": 0.73, "HSE06-D3(BJ)": 0.64, "rev-vdW-DF2": 0.61, "RPBE": 0.5, "ωB97M-V on a cluster": 0.73}, "agreement": "The slab's 3 methods with dispersion span 0.12 eV, or 16% of r²SCAN+rVV10's value.", "zero_point_term_to_add_eV": {"r²SCAN+rVV10": -0.03}}, {"quantity": "largest rise", "definition": "Each method's own largest rise from one state to a later one, between the reactants and the products, among the states that it calculated. In r²SCAN+rVV10 it's from the path's start to the saddle.", "eV": {"r²SCAN+rVV10": 0.64, "HSE06-D3(BJ)": 0.79, "rev-vdW-DF2": 0.56, "RPBE": 1.29, "ωB97M-V on a cluster": 0.98}, "agreement": "The slab's 3 methods with dispersion span 0.23 eV, or 36% of r²SCAN+rVV10's value.", "zero_point_term_to_add_eV": {"r²SCAN+rVV10": -0.01}}, {"quantity": "adsorption energy", "definition": "The energy of the path's start less that of the reactants apart. It's negative where the gas binds, before it reacts. Only places near the reacting sites were searched.", "eV": {"r²SCAN+rVV10": -0.18, "HSE06-D3(BJ)": -0.19, "rev-vdW-DF2": -0.16, "RPBE": 0.12, "ωB97M-V on a cluster": -0.18}, "agreement": "The slab's 3 methods with dispersion agree on the sign, and span 0.03 eV, or 17% of r²SCAN+rVV10's value. RPBE, without dispersion, has the opposite sign to r²SCAN+rVV10.", "zero_point_term_to_add_eV": {"r²SCAN+rVV10": 0.01}}, {"quantity": "reaction energy", "definition": "The energy of the path's end less that of the reactants apart. It's negative where the step releases energy. The product is the minimum in which this path ends, and may not be the lowest.", "eV": {"r²SCAN+rVV10": -0.27, "HSE06-D3(BJ)": -0.04, "rev-vdW-DF2": -0.22, "RPBE": 0.79, "ωB97M-V on a cluster": 0.07}, "agreement": "The slab's 3 methods with dispersion agree on the sign, and span 0.23 eV, or 85% of r²SCAN+rVV10's value. RPBE, without dispersion, has the opposite sign to r²SCAN+rVV10. ωB97M-V on a cluster has the opposite sign to r²SCAN+rVV10.", "zero_point_term_to_add_eV": {"r²SCAN+rVV10": 0.03}}], "rate_constants": {"about": "log₁₀ of rates in s⁻¹ over one saddle at one site, by harmonic transition-state theory. Each takes its method's energies, and r²SCAN+rVV10's quantum vibrations of the atoms that the zero-point terms cover, with those under 50 cm⁻¹ raised to that. The spread is that of the methods with dispersion. It isn't the whole error, since tunnelling, other paths, anharmonic motion and the other atoms' entropy are left out. None is given where a barrier is too low for the theory, or from a molecule that the method binds by under 3kT. They haven't been checked against measurements, and aren't rates of growth or etching.", "tables": [{"of": "From the gas over the saddle. It's for a free site and an ideal gas at 1 Torr, and holds while adsorbed molecules mostly desorb again. None is given where they would mostly fill the site.", "rates": [{"celsius": 25, "log10_per_second": {"r²SCAN+rVV10": -6.1, "HSE06-D3(BJ)": -8.3, "rev-vdW-DF2": -5.0, "RPBE": -20.2, "ωB97M-V on a cluster": -11.8}, "spread_in_decades": 6.8}, {"celsius": 250, "log10_per_second": {"r²SCAN+rVV10": -2.4, "HSE06-D3(BJ)": -3.7, "rev-vdW-DF2": -1.8, "RPBE": -10.5, "ωB97M-V on a cluster": -5.7}, "spread_in_decades": 3.9}, {"celsius": 600, "log10_per_second": {"r²SCAN+rVV10": -0.4, "HSE06-D3(BJ)": -1.1, "rev-vdW-DF2": 0.0, "RPBE": -5.2, "ωB97M-V on a cluster": -2.3}, "spread_in_decades": 2.3}]}, {"of": "From the path's start over the saddle. The molecule can desorb instead, so this doesn't rank gases by how readily they react.", "rates": [{"celsius": 25, "log10_per_second": {"r²SCAN+rVV10": 0.8, "HSE06-D3(BJ)": -1.7, "rev-vdW-DF2": 2.2, "RPBE": null, "ωB97M-V on a cluster": -4.9}, "spread_in_decades": 7.1}, {"celsius": 250, "log10_per_second": {"r²SCAN+rVV10": 5.4, "HSE06-D3(BJ)": 4.0, "rev-vdW-DF2": 6.2, "RPBE": null, "ωB97M-V on a cluster": 2.1}, "spread_in_decades": 4.1}]}, {"of": "Backwards from the path's end over the saddle.", "rates": [{"celsius": 25, "log10_per_second": {"r²SCAN+rVV10": 0.6, "HSE06-D3(BJ)": 2.2, "rev-vdW-DF2": 2.6, "RPBE": 4.5, "ωB97M-V on a cluster": 0.7}, "spread_in_decades": 2.0}, {"celsius": 250, "log10_per_second": {"r²SCAN+rVV10": 5.9, "HSE06-D3(BJ)": 6.8, "rev-vdW-DF2": 7.0, "RPBE": 8.1, "ωB97M-V on a cluster": 5.9}, "spread_in_decades": 1.1}, {"celsius": 600, "log10_per_second": {"r²SCAN+rVV10": 8.7, "HSE06-D3(BJ)": 9.2, "rev-vdW-DF2": 9.3, "RPBE": 10.0, "ωB97M-V on a cluster": 8.7}, "spread_in_decades": 0.6}]}]}, "states": {"about": "All of these are r²SCAN+rVV10's, unless a key names another method. An atom's number is its place in the cell, and a bonded neighbour is any atom within about 1.3 times the sum of the covalent radii, which at a saddle can be a mere contact. Energies count from the surface before the step, with any arriving gas far away. An imaginary wavenumber is from DFT's curvature along a direction that the optimiser's model gave, so its size is a lower limit. Bader's charges are left out where their basins were doubtful, and on a slab with covalent bonds between like atoms, where their signs can mislead. Löwdin's are on another scale, and are too positive by the electrons that their orbitals miss, as their mean shows. A slab's gap and edges are those of the whole thin slab at its k-points, surface states and underside included, so they aren't the material's own. Those points omit Γ, so they can overstate even the slab's gap, and serve only to compare states. Where a molecule has no bound empty level, its LUMO is a state of its box. The dipole is the whole cell's, and is positive where its positive end is on top.", "in_order": [{"state": "the surface before the step", "is": "a minimum", "bonded_neighbours_Å": {"Si49": "Cl73 2.06, Si48 2.36, Si41 2.36, Si52 2.42"}, "loewdin_charges_e": {"Si49": 0.37, "mean of all atoms": 0.04}, "gap_eV": {"r²SCAN+rVV10": 1.5, "HSE06-D3(BJ)": 1.95}, "band_edges_from_the_vacuum_eV": {"r²SCAN+rVV10": {"highest_filled": -6.22, "lowest_empty": -4.71}, "HSE06-D3(BJ)": {"highest_filled": -6.55, "lowest_empty": -4.6}}, "dipole_e_Å": -0.66}, {"state": "the arriving gas", "is": "a molecule of Cl₂", "lengths_Å": {"Cl81–Cl82": 1.99}, "bonded_neighbours_Å": {"Cl81": "Cl82 1.99", "Cl82": "Cl81 1.99"}, "loewdin_charges_e": {"Cl81": 0.05, "Cl82": 0.05, "mean of all atoms": 0.05}, "homo_lumo_gap_eV": {"r²SCAN+rVV10": 3.47, "HSE06-D3(BJ)": 4.75}}, {"state": "the path's start", "is": "a minimum", "energy_eV": -0.18, "lengths_Å": {"Cl81–Cl82": 1.99, "Si49–Cl81": 4.85}, "bonded_neighbours_Å": {"Si49": "Cl73 2.06, Si48 2.35, Si41 2.36, Si52 2.42", "Cl81": "Cl82 1.99", "Cl82": "Cl81 1.99"}, "loewdin_charges_e": {"Si49": 0.37, "Cl81": 0.05, "Cl82": 0.04, "mean of all atoms": 0.04}, "gap_eV": {"r²SCAN+rVV10": 1.5, "HSE06-D3(BJ)": 1.95}, "dipole_e_Å": -0.69}, {"state": "the saddle", "is": "a saddle", "energy_eV": 0.46, "lengths_Å": {"Cl81–Cl82": 2.1, "Si49–Cl81": 2.75}, "imaginary_wavenumber_per_cm": 84, "bonded_neighbours_Å": {"Si49": "Cl73 2.07, Si41 2.36, Si48 2.37, Si52 2.64", "Cl81": "Cl82 2.10", "Cl82": "Cl81 2.10"}, "loewdin_charges_e": {"Si49": 0.39, "Cl81": 0.04, "Cl82": -0.06, "mean of all atoms": 0.04}, "gap_eV": {"r²SCAN+rVV10": 1.18, "HSE06-D3(BJ)": 1.72}, "dipole_e_Å": -0.72}, {"state": "the path's end", "is": "a minimum", "energy_eV": -0.27, "lengths_Å": {"Cl81–Cl82": 2.62, "Si49–Cl81": 2.2}, "bonded_neighbours_Å": {"Si49": "Cl73 2.01, Cl81 2.20, Si48 2.33, Si41 2.33", "Cl81": "Si49 2.20, Si52 2.27", "Cl82": "none"}, "loewdin_charges_e": {"Si49": 0.6, "Cl81": 0.12, "Cl82": -0.56, "mean of all atoms": 0.04}, "gap_eV": {"r²SCAN+rVV10": 0.82, "HSE06-D3(BJ)": 1.22}, "dipole_e_Å": -1.43, "other_bonds_since_the_reactants": "Si52–Cl81 formed, and Si49–Si52 parted"}]}, "structures": {"about": "Positions in Å of the reacting groups and the atoms that hold them, with the vacuum along +z. The minima and saddles are r²SCAN+rVV10's. The slab is periodic in its plane, so two bonded atoms may be printed a cell apart.", "the path's start": "Si41 4.14 6.73 13.73; Si48 1.42 4.01 13.72; Si49 3.22 4.93 14.93; Si52 4.93 3.22 14.94; Cl73 2.71 5.42 16.87; Cl81 5.43 5.30 19.24; Cl82 6.55 6.66 20.17", "the saddle": "Si41 4.16 6.73 13.76; Si48 1.45 3.97 13.68; Si49 3.13 4.99 14.99; Si52 4.99 3.13 15.00; Cl73 1.92 5.73 16.50; Cl81 4.96 4.96 17.05; Cl82 5.55 5.56 18.98", "the path's end": "Si41 4.18 6.77 13.67; Si48 1.40 3.97 13.67; Si49 2.83 5.33 14.90; Si52 5.23 2.92 14.91; Cl73 1.67 6.44 16.12; Cl81 4.01 4.19 16.36; Cl82 3.20 5.17 18.65"}, "notes_on_the_results": {"doubts": ["By the path's end, Si49–Si52 parted too. The search didn't ask for that, and the energies include it."]}, "run_times": ["search for the step's paths with the learned potential PET-MAD and D3(BJ), 2 runs (82 atoms): 3,244 to 3,787 s each on 16 vCPUs (AMD EPYC).", "starts for a second search with the learned potential PET-MAD and D3(BJ), 2 runs (82 atoms): 211 to 279 s each on 8 vCPUs (AMD EPYC).", "searches for saddles and their ends with a learned potential, and not DFT, 2 runs (82 atoms): 28 to 191 s each on one shared H100.", "r²SCAN+rVV10 relaxation, with the learned potential PET-MAD choosing the steps, 8 runs (80 to 82 atoms): 25 to 72 s each on 16 vCPUs (AMD EPYC, AMD EPYC 9755).", "r²SCAN+rVV10 single point, with a search for lower electronic states, 11 runs (80 to 82 atoms): 42 to 146 s each on 16 vCPUs (AMD EPYC, AMD EPYC 9755, Intel Xeon).", "r²SCAN+rVV10 relaxation of a molecule in the DFT code, with the learned potential PET-MAD choosing the steps (2 atoms): 10 s on 8 vCPUs (AMD EPYC).", "r²SCAN+rVV10 single point of a molecule in the DFT code, with a search for lower electronic states (2 atoms): 13 s on 8 vCPUs (AMD EPYC).", "r²SCAN+rVV10 search for saddles and their ends in the DFT code, with the learned potential PET-MAD choosing the steps, 2 runs (82 atoms): 938 to 3,861 s each on 16 vCPUs (AMD EPYC).", "search for the lowest product with the learned potential PET-MAD and D3(BJ) (82 atoms): 174 s on 16 vCPUs (AMD EPYC).", "rev-vdW-DF2 single point of a molecule in the DFT code, with a search for lower electronic states (2 atoms): 9 s on 8 vCPUs (AMD EPYC).", "RPBE single point of a molecule in the DFT code, with a search for lower electronic states (2 atoms): 5 s on 8 vCPUs (AMD EPYC).", "HSE06-D3(BJ) single point of a molecule in the DFT code, with a search for lower electronic states (2 atoms): 9 s on 8 vCPUs (AMD EPYC).", "ωB97M-V single point of a molecule in the DFT code, with a search for lower electronic states (2 atoms): 19 s on 8 vCPUs (AMD EPYC).", "rev-vdW-DF2 single point, with a search for lower electronic states, 3 runs (80 to 82 atoms): 40 to 58 s each on 16 vCPUs (AMD EPYC, Intel Xeon 6975P-C).", "RPBE single point, with a search for lower electronic states, 3 runs (80 to 82 atoms): 25 to 60 s each on 16 vCPUs (AMD EPYC, AMD EPYC 9755).", "HSE06-D3(BJ) single point, with a search for lower electronic states, 2 runs (80 to 82 atoms): 18 to 20 s each on one H100.", "ωB97M-V single point, with a search for lower electronic states, 2 runs (80 to 82 atoms): 33 to 41 s each on one H200.", "HSE06-D3(BJ) single point, with a search for lower electronic states (82 atoms): 14 s on one H200.", "r²SCAN+rVV10 force constants by finite differences in the DFT code, 7 runs (80 to 82 atoms): 240 to 571 s each on 16 vCPUs (AMD EPYC, Intel Xeon 6975P-C).", "r²SCAN+rVV10 force constants by finite differences in the DFT code (2 atoms): 23 s on 8 vCPUs (AMD EPYC).", "ωB97M-V single point, with a search for lower electronic states (82 atoms): 36 s on one H100.", "single points on a second search's paths with the learned potential PET-MAD and D3(BJ) (82 atoms): 40 s on 4 vCPUs (AMD EPYC).", "rev-vdW-DF2 single points on 3 structures in the DFT code, with a search for lower electronic states (82 atoms): 207 s on 16 vCPUs (AMD EPYC).", "RPBE single points on 3 structures in the DFT code, with a search for lower electronic states (82 atoms): 164 s on 16 vCPUs (AMD EPYC).", "HSE06-D3(BJ) single points on 3 structures in the DFT code, with a search for lower electronic states (82 atoms): 40 s on one H200.", "single points of a molecule or a capped cluster in HSE06-D3(BJ), ωB97M-V, r²SCAN+rVV10, in a triple-zeta basis, in the DFT code, 5 runs (2 to 25 atoms): 3 to 72 s each on 8 vCPUs (AMD EPYC).", "search for open lines to the bond with the learned potential PET-MAD and D3(BJ) (82 atoms): 415 s on 16 vCPUs (AMD EPYC).", "search for an intact product with the learned potential PET-MAD and D3(BJ) (82 atoms): 355 s on 16 vCPUs (AMD EPYC)."]}